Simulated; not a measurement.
{"formula": "Al3BN4", "space_group": "Cm", "property": "quasiparticle band gap", "method": {"name": "G₀W₀ from r²SCAN, without phonons or spin–orbit coupling", "program": "dft", "known_error": "In our tests on 44 semiconductors without heavy atoms, none an oxide, G₀W₀ from r²SCAN missed the measured band gap by 0.15 eV on average, and was more often too wide."}, "notes": ["Excitons absorb light below this gap: by some tens of meV in a covalent semiconductor, by up to several tenths of an eV in an oxide, and by 1 to 4 eV where molecular ions or separate groups, such as NO₂⁻ or VO₄³⁻, hold them.", "The DFT code gives the quasiparticle levels, and our own scripts extrapolate them in plane waves and k-points and interpolate them onto a denser mesh of k-points."], "structure": {"cell": {"a": 10.835, "b": 2.993, "c": 5.17, "beta": 117.64}, "sites": [["Al", "2a", 0, 0, 0], ["Al", "2a", 0.2391, 0, 0.5791], ["Al", "2a", 0.4838, 0, 0.4781], ["B", "2a", 0.7332, 0, 0.0493], ["N", "2a", 0.0495, 0, 0.3857], ["N", "2a", 0.2869, 0, 0.2625], ["N", "2a", 0.5668, 0, 0.8904], ["N", "2a", 0.7998, 0, 0.8281]], "relaxed_in": "r²SCAN", "starting_structure": "an ordered model of a disordered alloy, made by putting other elements into a structure from the Materials Project or the Crystallography Open Database and relaxing it with the learned potential PET-OMat"}, "values": {"band_gap_eV": 5.96, "gap_type": "direct", "valence_top_at": "Γ", "conduction_bottom_at": "Γ", "least_direct_gap_eV": 5.96, "numerical_error_eV": 0.07, "quasiparticle_weight_at_valence_top": 0.8, "quasiparticle_weight_at_conduction_bottom": 0.83, "gap_between_the_same_states_in_r²SCAN_eV": 4.51, "gap_between_the_same_states_with_bare_exchange_eV": 12.5}, "ground_state": {"method": "r²SCAN", "program": "dft", "energy_above_hull_meV_per_atom": 259, "band_gap_eV": 4.51, "magnetic_order": "none"}, "notes_on_the_results": {"notes": ["On 108 k-points, with the screening and the empty bands cut off at 100 eV, G₀W₀'s gap is an unconverged 5.62 eV. Extrapolating the mesh, from 48 and 108 points, changes that by −0.01 eV. Extrapolating the basis, by runs with harder PAW files and cutoffs of up to 260 eV on a coarser mesh, and by a remainder that is fitted to higher cutoffs in small cells, changes it by +0.35 eV. The numerical error is about ±0.07 eV, mostly from the basis."]}, "run_times": {"this_property": ["G₀W₀@r²SCAN quasiparticle energies with their ground state, 6 runs (8 atoms): from 10 s (12 k-points, 185 bands, 100 eV screening cutoff) to 85 s (12 k-points, 735 bands, 260 eV screening cutoff) on 4 vCPUs, summing to 3.2 min.", "r²SCAN single point with band energies (8 atoms, 135 k-points, bands at 39 k-points): 6 s on 4 vCPUs (AMD EPYC).", "Together these used 13 vCPU-minutes."]}}